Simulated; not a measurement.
{"formula": "BaTiSi3O9", "space_group": "P-6c2", "property": "relaxed structure and ground state", "method": {"name": "r²SCAN+rVV10", "program": "dft", "in_general": "The crystal is relaxed with density functional theory in a plane-wave PAW code, using r²SCAN+rVV10, with spin. That is r²SCAN, a meta-GGA functional, with the nonlocal rVV10 term for dispersion forces. DFT starts from a learned potential's guess (PET-MAD or PET-OMat) where that lies near the starting structure, and from the starting structure too where the guess goes far. A few collinear magnetic orders are tried wherever a moment survives, and the relaxation keeps the starting symmetry unless such an order lowers it. All this is at 0 K, for perfectly ordered crystals, without zero-point energy, spin–orbit coupling or a Hubbard U."}, "structure": {"cell": {"a": 6.631, "c": 9.776}, "sites": [["Ba", "2a", 0, 0, 0], ["Ti", "2c", "1/3", "2/3", 0], ["Si", "6k", 0.4471, 0.0441, 0.25], ["O", "6k", 0.4114, 0.2726, 0.25], ["O", "12l", 0.0971, 0.4199, 0.1129]], "relaxed_in": "r²SCAN+rVV10", "starting_structure": "a measured one from the Crystallography Open Database", "before_relaxation": {"space_group": "P-6c2", "cell": {"a": 6.641, "c": 9.759}, "sites": [["Ba", "2a", 0, 0, 0], ["Ti", "2c", "1/3", "2/3", 0], ["Si", "6k", 0.4484, 0.0439, 0.25], ["O", "6k", 0.4132, 0.2726, 0.25], ["O", "12l", 0.0969, 0.4213, 0.1128]]}}, "values": {"volume_Å3_per_atom": 13.3, "density_g_per_cm3": 3.69, "formation_energy_eV_per_atom": -3.243, "cohesive_energy_eV_per_atom": 6.62, "band_gap_eV": 3.73, "least_direct_gap_eV": 3.76, "magnetic_order": "none"}, "measured": ["Measured at an unlisted temperature: a = 6.641 Å and c = 9.759 Å (Fischer, Zeitschrift für Kristallographie 129, 222, 1969; COD 9008168). The relaxed volume is 0.1% smaller. In the measured cell, the relaxed fractional coordinates put every atom within 0.02 Å of its measured place."], "notes_on_the_results": {"notes": ["Relaxed BaTiSi₃O₉: space group P-6c2, 28 atoms in the primitive cell, 13.30 Å³ per atom, 3.69 g/cm³", "Neighbours: Ba has 12 O (6 at 2.76 and 6 at 3.43 Å). Ti has 6 O at 1.95 Å [TiO₆ octahedron]. Si has 4 O (2 at 1.61, 1 at 1.64 and 1 at 1.65 Å) [SiO₄ tetrahedron, angles 106 to 113°]. O1 has 2 Si at 1.64 and 1.65 Å (132° apart) and 2 Ba at 3.43 Å. O2 has 1 Si at 1.61 Å, 1 Ti at 1.95 Å (Si–O–Ti 137°) and 1 Ba at 2.76 Å. The shortest Si–Si distance is 3.00 Å, Ti–Si 3.30 Å, Ba–Si 3.74 Å and Ba–Ti 3.83 Å.", "Formation energy: −3.243 eV per atom, from bcc Ba (space group Im-3m), ω-Ti (space group P6/mmm, lower in r²SCAN+rVV10 than its usual form), Si (space group Fd-3m) and O₂ molecules.", "Magnetism: no moments survive from a start with parallel spins.", "Band gap (r²SCAN+rVV10): 3.73 eV, indirect, from M to Γ. The least direct gap is 3.76 eV, at M."]}, "run_times": {"this_calculation": ["r²SCAN+rVV10 single point, 2 runs (28 atoms): 10 s (48 k-points, spin-polarised) and 10 s (144 k-points) on 16 vCPUs (AMD EPYC).", "r²SCAN+rVV10 relaxation (28 atoms, 48 k-points, 6 steps): 12 s on 16 vCPUs (AMD EPYC).", "r²SCAN+rVV10 single point with band energies, 2 runs (28 atoms, 48 k-points): 9 s (bands at 19 k-points) and 13 s (bands at 48 k-points) on 16 vCPUs (AMD EPYC).", "Together these used 14 vCPU-minutes."]}}